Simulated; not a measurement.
{"formula": "RbMgHF2", "space_group": "P4/mmm", "property": "Bader charges", "method": {"name": "r²SCAN, with Bader's analysis of the density", "program": "our DFT code", "known_error": "In our tests on over 100 crystals, our DFT code's and VASP's mean charges of an element differed by 0.01 e in the median, and by about 0.3 e at most, in perchlorates, where our DFT code's match a calculation with all the electrons."}, "notes": ["A Bader charge is not an oxidation state: in a salt it's usually smaller, and in an alloy it also counts how the atoms share the space.", "Our own script averages the atoms' charges, and gives any maximum of the density on a bond between two like atoms of a non-metal or metalloid to those atoms.", "The remaining notes are on the crystal's structure and ground state.", "The gap in r²SCAN is typically 20 to 30% too narrow, by our tests."], "structure": {"cell": {"a": 4.076, "c": 4.068}, "sites": [["Rb", "1a", 0, 0, 0], ["Mg", "1d", 0.5, 0.5, 0.5], ["H", "1c", 0.5, 0.5, 0], ["F", "2e", 0, 0.5, 0.5]], "relaxed_in": "r²SCAN", "starting_structure": "a calculated one from the Alexandria database"}, "values": {"mean_charges_e": {"Rb": 0.85, "Mg": 1.76, "H": -0.79, "F": -0.91}, "mean_basin_volumes_Å3": {"Rb": 21.8, "Mg": 5.1, "H": 12.2, "F": 14.3}}, "ground_state": {"method": "r²SCAN", "program": "our DFT code", "energy_above_hull_meV_per_atom": 20, "magnetic_order": "none"}, "run_times": {"this_property": ["Our DFT code, r²SCAN single point with Bader charges (5 atoms, 588 k-points): 4 s on 4 vCPUs (Intel Xeon)."]}}